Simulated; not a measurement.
{"formula": "AgInTeSe", "space_group": "Cc", "property": "large polarons", "method": {"name": "r²SCAN+rVV10, by Fröhlich's model and Feynman's solution of it, from the band masses, the Born charges and the vibrations at Γ, with the response to a field in r²SCAN", "program": "dft", "known_error": "In our tests on six simple semiconductors and halides, the electrons' coupling lay within 20% of the value that follows from measurements in five (listed by Devreese, arXiv:cond-mat/0004497) and was half of it in CuCl (whose measured phonon we took from memory), and holes, edges of d or f bands and compounds of Pb, Bi or Po weren't tested."}, "notes": ["Spin–orbit coupling is left out. Where an edge is made of the levels of In or Te or Se, other than s levels, it can change that carrier's mass severalfold, and the other values change with the mass.", "Masses are in electron masses, at the polar phonons' energy from each band edge, and α is the Fröhlich coupling. The model leaves out short-range forces, which can trap a carrier whatever its α.", "The remaining notes are on the crystal's structure and ground state.", "r²SCAN+rVV10 puts Cu's and Ag's filled d levels too high, so such a compound's gap is typically 0.6 to 1.1 eV too narrow, and can close.", "With spin–orbit coupling a gap in r²SCAN+rVV10 is usually too narrow, so it needn't be nearer the real one than the gap without."], "caution": "Some of these results are doubtful; see the notes after them.", "values": {"electron_frohlich_coupling": 0.157, "electron_polaron_binding_meV": 3.4, "electron_polaron_mass_m_e": 0.065, "hole_frohlich_coupling": 0.329, "hole_polaron_binding_meV": 7.3, "hole_polaron_mass_m_e": 0.27, "mean_longitudinal_polar_phonon_meV": 22}, "structure": {"cell": {"a": 8.888, "b": 8.899, "c": 7.527, "beta": 125.23}, "sites": [["Ag", "4a", 0, 0.1396, 0], ["In", "4a", 0.0198, 0.383, 0.4984], ["Te", "4a", 0.135, 0.1214, 0.7482], ["Se", "4a", 0.1362, 0.3796, 0.2495]], "relaxed_in": "r²SCAN+rVV10", "starting_structure": "a calculated one from the Open Quantum Materials Database"}, "ground_state": {"method": "r²SCAN+rVV10", "program": "dft", "energy_above_hull_meV_per_atom": 7, "magnetic_order": "none"}, "notes_on_the_results": {"notes": ["ε∞ is 9.18 and ε₀ is 11.9, and 1/ε∞ − 1/ε₀, as a mean over directions, is 0.0251. The longitudinal polar modes that screen most lie between 16 and 27 meV.", "Electrons, at Γ: the conductivity mass is 0.063, and α uses ⟨√m⟩² = 0.061. Summed over the polar modes, α is 0.16, and with a mean phonon of 22 meV the length √(ħ/2mω) is 53.3 Å. The polaron is bound by 3.4 meV, and its mass is 0.065.", "Holes, at Γ: the conductivity mass is 0.25, and α uses ⟨√m⟩² = 0.28. Summed over the polar modes, α is 0.33, and with a mean phonon of 22 meV the length √(ħ/2mω) is 25.1 Å. The polaron is bound by 7.3 meV, and its mass is 0.27. With the band's anisotropy, the coupling adds to the polaron's mass, to first order, as α = 0.49 would in a round band. By direction and band, the masses run from about 0.056 to 0.64 or more, so one mass stands for them only roughly.", "Each band within 0.12 eV of an edge is calculated out to 0.4 Å⁻¹ from it, and interpolated smoothly between the calculated directions. The conductivity mass is from the carriers' mean squared speed in those bands, by Boltzmann's weights. Their kT is set to two fifths of the phonons' energy, so that a parabolic band's current would be carried at that energy.", "For the coupling and the range of masses, a band is taken as a parabola in each direction, which understates α and the polaron's mass where it flattens further out. Where it doesn't reach the phonons' energy, the parabola is fitted where it comes nearest to that, and is rough. In the coupling, a split-off band counts by its Boltzmann factor at 300 K, or is left out if it's over 0.04 eV away and flat in some direction. A polaron's mass is the conductivity mass times the factor that Feynman's whole solution gives for the ellipsoid that best fits its band.", "With so narrow a calculated gap, ε∞ and a light band's mass can be far off, and the polarons' values with them."]}, "run_times": {"this_property": ["r²SCAN+rVV10 finite-difference Γ-point phonons with their ground state (8 atoms, 180 k-points): 3.7 min on 16 vCPUs (AMD EPYC).", "r²SCAN DFPT permittivity and Born charges with their ground state (8 atoms, 180 k-points, further k-points of its own for the field's response): 4.6 min on 16 vCPUs (AMD EPYC).", "r²SCAN+rVV10 single point with band energies (8 atoms, 100 k-points, bands at 105 k-points): 32 s on 16 vCPUs (Intel Xeon).", "Together these used 2.3 vCPU-hours."]}}